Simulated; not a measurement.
{"formula": "Ba3Y(BO3)3", "space_group": "R-3", "property": "orbital make-up of the electronic states", "method": {"name": "r²SCAN, with Löwdin's projections of the states", "program": "our DFT code", "known_error": "In our tests on 61 crystals, our DFT code and VASP agreed within 0.05 eV on a centre and 1 point on a share nine times in ten, but another choice of orbitals often changes a share by 10 to 60% of itself, and typically moves a centre by 0.1 eV, or by 0.3 for an early metal's d and 0.7 for a metal's p."}, "notes": ["Our DFT code projects the states on free atoms' orbitals, made orthogonal by Löwdin's method, and our own script averages over energy, so counts and shares are approximate.", "A shell's centre is the mean energy of the middle 80% of its filled states, over all its element's atoms, and its marks are the means around their 10% and 90% points. Its count includes its share of the bonds, so a formally empty shell has one too.", "What a shell has below the lowest energy that is counted, as in the 2s bands of N, O and F, is left out, so its count can be short.", "Energies are from the valence-band top, and states are counted down to −12 eV, or −17 for Ba 5p. A shell may have gaps between its marks, so its centre is a mean and needn't be a level. Weight in a distant band can pull a mark far out, and the centre too.", "The shares of the highest filled and the lowest empty state are means over any states that are degenerate with them. Those within 0.3 eV can differ, since a flatter band nearby can outweigh that state.", "The rest of the states lies in shells that aren't named, such as most elements' outer s, or in no orbital, as between the atoms. Most metals' empty p shells aren't projected on, so their neighbours' counts and shares take in part of that weight.", "The empty d shell of Ba is projected on for the shares, and not for the counts.", "The d shells of Ba and Y are wide enough to take in part of the neighbours' states, so their weight in the filled states can be too high.", "These states are calculated without spin–orbit coupling, which would split Ba 5p.", "The remaining notes are on the crystal's structure and ground state.", "The gap in r²SCAN is typically 20 to 30% too narrow, by our tests."], "caution": "The crystal's structure or ground state is in some doubt; see the notes after the results.", "values": {"filled_shells": {"Ba 5p": {"electrons_per_atom": 5.9, "centre_eV": -10.56, "lower_mark_eV": -10.8, "upper_mark_eV": -9.4}, "Y 4d": {"electrons_per_atom": 1.2, "centre_eV": -3.19, "lower_mark_eV": -6.2, "upper_mark_eV": -1.1}, "B 2p": {"electrons_per_atom": 1.1, "centre_eV": -3.93, "lower_mark_eV": -5.5, "upper_mark_eV": -3.1}, "O 2p": {"electrons_per_atom": 5.1, "centre_eV": -2.32, "lower_mark_eV": -5.0, "upper_mark_eV": -0.5}}, "shares_within_0.3_eV_of_the_valence_band_top_percent": {"O 2p": 94, "Ba 5d": 3, "Y 4d": 1, "the rest": 2}, "shares_within_0.3_eV_of_the_conduction_band_bottom_percent": {"Ba 5d": 45, "Y 4d": 26, "B 2p": 9, "O 2p": 9, "the rest": 11}, "shares_of_the_highest_filled_state_percent": {"O 2p": 95, "Ba 5d": 1, "Y 4d": 1, "the rest": 2}, "shares_of_the_lowest_empty_state_percent": {"Ba 5d": 33, "Y 4d": 21, "B 2p": 10, "O 2p": 6, "the rest": 30}}, "structure": {"cell": {"a": 12.907, "c": 9.579}, "sites": [["Ba", "18f", 0.04, 0.4687, 0.3088], ["Y", "3a", 0, 0, 0], ["Y", "3b", 0, 0, 0.5], ["B", "18f", 0.0573, 0.1936, 0.2357], ["O", "18f", 0.0082, 0.2595, 0.1882], ["O", "18f", 0.0396, 0.8825, 0.1455], ["O", "18f", 0.0524, 0.1662, 0.3766]], "relaxed_in": "r²SCAN", "starting_structure": "a calculated one from the Materials Cloud three-dimensional crystals database, as copied in the data set Massive Atomic Diversity"}, "ground_state": {"method": "r²SCAN", "program": "our DFT code", "energy_above_hull_meV_per_atom": 6, "magnetic_order": "none"}, "notes_on_the_results": {"notes": ["The highest energy at which Ba 5p holds most of the states is −10.32 eV, and the next band begins 4.35 eV above that.", "The remaining notes are on the crystal's structure and ground state.", "The crystal lies 6 meV per atom above another structure of this formula, one from the Materials Project in space group P6_3cm."]}, "run_times": {"this_property": ["Our DFT code, r²SCAN single point with density of states, 2 runs (32 atoms, 4×4×4 k-mesh, 8×8×8 k-mesh for the density of states): 41 to 50 s each on 16 vCPUs (AMD EPYC).", "Of these, the runs added for the analysis of the shells used 11 vCPU-minutes.", "Of these, the runs added for the analysis of the band edges used 13 vCPU-minutes."]}}